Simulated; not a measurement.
{"formula": "Ba2Ru2As2N", "space_group": "C2/m", "property": "relaxed structure and formation energy", "method": {"name": "r²SCAN", "program": "dft", "known_error": "On compounds other than oxides and halides in our tests, it missed measured formation enthalpies by 0.06 eV per atom and volumes by 1.6% on average. Its competing phases and elements may have used any of our builds. Put on one zero, their energies agreed within 0.13 meV per atom in nine of ten, but about one magnetic run in fifty ended in another state."}, "notes": ["A learned potential took the relaxation's first steps, and DFT finished it. No distortion of lower symmetry was looked for, except any that an order of spins or orbitals brings, so the crystal may be unstable against one.", "The hull is built from a list of measured and predicted phases of these elements, in the same method. Most of those were relaxed by a learned potential and then loosely by DFT, which in a few left the potential's cell as it was.", "In our tests the cohesive energies of 22 transition metals missed by 0.4 eV per atom on average, and a compound carries its elements' errors in proportion.", "The states at the Fermi level are averaged over about 0.1 eV.", "The formation energy is relative to bcc Ba, hcp Ru, black As (not its usual form) and N₂ molecules.", "Our list of phases has no other structure of this formula, so none was compared."], "values": {"formation_energy_eV_per_atom": -0.805, "energy_above_hull_meV_per_atom": 18, "cohesive_energy_eV_per_atom": 4.69, "band_gap_eV": 0.0, "states_at_fermi_level_per_eV_per_atom": 0.46, "unenhanced_sommerfeld_coefficient_mJ_per_K2_per_mol_of_atoms": 1.08, "density_g_per_cm3": 6.95, "volume_Å3_per_atom": 21.87, "magnetic_order": "none", "dimensions_of_bonding": 3, "is_polar": false, "nearest_neighbours_Å": {"Ru–N": 1.88, "Ru–As": 2.43, "Ba–N": 2.94}, "neighbours": {"Ba": "2 N at 2.94 Å, 5 As (1 at 3.16, 2 at 3.43 and 2 at 3.48 Å) and 2 Ru at 3.37 Å [1 more As at 4.05 Å]", "Ru": "1 N at 1.88 Å, 3 As (1 at 2.43 and 2 at 2.48 Å) and 2 Ru at 3.06 Å [RuNAs₃ tetrahedron, angles 103 to 116°]", "As": "3 Ru (1 at 2.43 and 2 at 2.48 Å) and 5 Ba (1 at 3.16, 2 at 3.43 and 2 at 3.48 Å)", "N": "2 Ru at 1.88 Å (180° apart) and 4 Ba at 2.94 Å"}, "shortest_distances_of_other_pairs_Å": {"Ba–Ba": 3.77}, "lowest_mixture_of_other_formulas": [{"formula": "BaRu2As2", "space_group": "I4/mmm", "share_of_atoms": 0.476, "formation_energy_eV_per_atom": -0.813, "structure_is_from": "the Materials Project"}, {"formula": "Ba5As4", "space_group": "Cmce", "share_of_atoms": 0.214, "formation_energy_eV_per_atom": -1.357, "structure_is_by_analogy": true}, {"formula": "BaN2", "space_group": "C2/c", "share_of_atoms": 0.214, "formation_energy_eV_per_atom": -0.68, "structure_is_from": "the Materials Project"}, {"formula": "Ru", "share_of_atoms": 0.095}], "energy_above_that_mixture_meV_per_atom": 18}, "structure": {"cell": {"a": 11.68, "b": 4.117, "c": 7.616, "beta": 123.3}, "sites": [["Ba", "4i", 0.4401, 0, 0.6852], ["Ru", "4i", 0.1785, 0, 0.057], ["As", "4i", 0.1962, 0, 0.7532], ["N", "2a", 0, 0, 0]], "relaxed_in": "r²SCAN", "before_relaxation": {"source": "a calculated one from the Alexandria database", "space_group": "C2/m", "cell": {"a": 11.741, "b": 4.158, "c": 7.681, "beta": 123.42}, "sites": [["Ba", "4i", 0.44, 0, 0.6861], ["Ru", "4i", 0.1795, 0, 0.0588], ["As", "4i", 0.1941, 0, 0.7511], ["N", "2a", 0, 0, 0]]}}, "notes_on_the_results": {"notes": ["Through its 5 As and 2 N, Ba shares faces with 3 Ba, edges with 5 Ba and 6 Ru, and corners with 6 Ba and 7 Ru. Through its 3 As and 1 N, Ru shares edges with 6 Ba and 2 Ru, and corners with 7 Ba and 3 Ru (Ru–N/As–Ru 112 to 180°).", "No lower state came from starting with parallel or opposed spins."]}, "run_times": {"relaxation_and_ground_state": ["The learned potential PET-MAD, first guess at the structure, which DFT may not use (7 atoms): 12 s on 4 vCPUs (AMD EPYC).", "r²SCAN single point, 8 runs (7 atoms): from 9 s (225 k-points, light settings) to 27 s (225 k-points, spin-polarised, light settings) on 4 vCPUs (AMD EPYC), summing to 2.0 min.", "r²SCAN single point, 5 runs: from 10 s (7 atoms, 672 k-points) to 14 s (14 atoms, 144 k-points, spin-polarised, light settings) on 16 vCPUs (AMD EPYC), summing to 56 s.", "r²SCAN relaxation, 2 runs (7 atoms): 12 s (240 k-points, 6 steps) and 17 s (672 k-points, 5 steps) on 16 vCPUs (AMD EPYC).", "r²SCAN single point with band energies (7 atoms, 288 k-points, bands at 418 k-points): 13 s on 16 vCPUs (AMD EPYC).", "Together these used 35 vCPU-minutes."]}}